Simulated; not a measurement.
{"formula": "Sc2Ni2Zn3", "space_group": "C2/m", "property": "orbital make-up of the electronic states", "method": {"name": "r²SCAN, with Löwdin's projections of the states", "program": "our DFT code", "known_error": "In our tests on 61 crystals, our DFT code and VASP agreed within 0.05 eV on a centre and 1 point on a share nine times in ten, but another choice of orbitals often changes a share by 10 to 60% of itself, and typically moves a centre by 0.1 eV, or by 0.3 for an early metal's d and 0.7 for a metal's p."}, "notes": ["Our DFT code projects the states on free atoms' orbitals, made orthogonal by Löwdin's method, and our own script averages over energy, so counts and shares are approximate.", "A shell's centre is the mean energy of the middle 80% of its filled states, over all its element's atoms, and its marks are the means around their 10% and 90% points. Its count includes its share of the bonds, so a formally empty shell has one too.", "In our tests against measurement (in arXiv:1505.05245 and arXiv:2007.11150), r²SCAN put the d states of Zn and Cd 1.6 to 3.2 eV too high.", "Energies are from the Fermi level, and states are counted down to −12 eV, or −17 for Sc 3d and Zn 3d. A shell may have gaps between its marks, so its centre is a mean and needn't be a level. Weight in a distant band can pull a mark far out, and the centre too.", "Densities of states are of both spins, and are converged to about 5%, except beside narrow peaks and in dips. Those at the Fermi level are averaged over about 0.1 eV, so beside a steep edge they take in its tail.", "The rest of the states lies in shells that aren't named, such as most elements' outer s, or in no orbital, as between the atoms. Most metals' empty p shells aren't projected on, so their neighbours' counts and shares take in part of that weight.", "The d shell of Sc is wide enough to take in part of the neighbours' states, so its weight in the filled states and at the Fermi level can be too high."], "caution": "The crystal's structure or ground state is in some doubt; see the notes after the results.", "values": {"filled_shells": {"Sc 3d": {"electrons_per_atom": 2.0, "centre_eV": -1.93, "lower_mark_eV": -4.7, "upper_mark_eV": -0.2}, "Ni 3d": {"electrons_per_atom": 8.9, "centre_eV": -2.05, "lower_mark_eV": -2.9, "upper_mark_eV": -0.9}, "Zn 3d": {"electrons_per_atom": 10.0, "centre_eV": -7.42, "lower_mark_eV": -7.9, "upper_mark_eV": -7.0}}, "states_at_the_fermi_level_per_eV_per_atom": 0.55, "mean_states_per_eV_per_atom_in_ranges_from_the_fermi_level": {"−1.5 to 0 eV": 0.73, "−0.3 to 0 eV": 0.62, "0 to 0.3 eV": 0.5, "0 to 1.5 eV": 0.68}, "shares_at_the_fermi_level_percent": {"Sc 3d": 43, "Ni 3d": 20, "Zn 3d": 1, "the rest": 36}, "states_at_the_fermi_level_per_eV_per_atom_of_its_element": {"Sc 3d": 0.83, "Ni 3d": 0.38, "Zn 3d": 0.01}}, "structure": {"cell": {"a": 9.09, "b": 4.027, "c": 6.027, "beta": 103.29}, "sites": [["Sc", "4i", 0.3799, 0, 0.6436], ["Ni", "4i", 0.0965, 0, 0.6654], ["Zn", "2a", 0, 0, 0], ["Zn", "4i", 0.2942, 0, 0.1236]], "relaxed_in": "r²SCAN", "starting_structure": "a calculated one from the Alexandria database"}, "ground_state": {"method": "r²SCAN", "program": "our DFT code", "energy_above_hull_meV_per_atom": 60, "magnetic_order": "none"}, "notes_on_the_results": {"notes": ["Within 1.5 eV of the Fermi level the density of states, per eV and atom and averaged over about 0.1 eV, is highest (1.16) at +1.25 eV. Within 1.5 eV of the Fermi level it is lowest (0.49) at +0.15 eV.", "The remaining notes are on the crystal's structure and ground state.", "The crystal lies 60 meV per atom above another structure of this formula, one built by analogy with a form of Ca₂Ni₂Zn₃, in space group C2/m too but with its atoms arranged differently."]}, "run_times": {"this_property": ["Our DFT code, r²SCAN single point with density of states (7 atoms, 600 k-points, 3,564-point k-mesh for the density of states): 46 s on 16 vCPUs (Intel Xeon)."]}}